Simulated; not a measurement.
{"formula": "K2CrMoN4", "space_group": "P1", "property": "Bader charges", "method": {"name": "r²SCAN, with Bader's analysis of the density", "program": "our DFT code", "known_error": "In our tests on over 100 crystals, our DFT code's and VASP's mean charges of an element differed by 0.01 e in the median, and by about 0.3 e at most, in perchlorates, where our DFT code's match a calculation with all the electrons."}, "notes": ["A Bader charge is not an oxidation state: in a salt it's usually smaller, and in an alloy it also counts how the atoms share the space.", "Our own script averages the atoms' charges, and gives any maximum of the density on a bond between two like atoms of a non-metal or metalloid to those atoms.", "The remaining notes are on the crystal's structure and ground state.", "r²SCAN can choose the wrong magnetic order, or give one to a crystal that really has none."], "caution": "The crystal's structure or ground state is in some doubt; see the notes after the results.", "values": {"mean_charges_e": {"K": 0.83, "Cr": 1.74, "Mo": 2.15, "N": -1.39}, "mean_basin_volumes_Å3": {"K": 19.9, "Cr": 8.8, "Mo": 12.3, "N": 18.0}}, "structure": {"cell": {"a": 5.684, "b": 5.686, "c": 5.725, "alpha": 61.07, "beta": 60.96, "gamma": 60.06}, "sites": [["K", "1a", 0, 0, 0], ["K", "1a", 0.2511, 0.2482, 0.2351], ["Cr", "1a", 0.5045, 0.4962, 0.4945], ["Mo", "1a", 0.7562, 0.7474, 0.7378], ["N", "1a", 0.1368, 0.5652, 0.5564], ["N", "1a", 0.5173, 0.7263, 0.6196], ["N", "1a", 0.6842, 0.1276, 0.6681], ["N", "1a", 0.689, 0.565, 0.1219]], "relaxed_in": "r²SCAN", "starting_structure": "a calculated one from the Open Quantum Materials Database"}, "ground_state": {"method": "r²SCAN", "program": "our DFT code", "energy_above_hull_meV_per_atom": 40, "magnetic_order": "antiferromagnetic"}, "repeats": [{"of": "Bader's analysis", "report": ["The program critic2 divided VASP's r²SCAN density of our DFT code's structure among the atoms by Bader's method.", "Bader charges, in e, as each element's mean: K +0.83, Cr +1.70, Mo +2.11 and N −1.36."]}], "notes_on_the_results": {"notes": ["The remaining notes are on the crystal's structure and ground state.", "The crystal's relaxation began in space group I-4 with 8 atoms in the primitive cell, and didn't keep that symmetry.", "Calculated moments can open a gap as narrow as this crystal's in one that is really a metal, as r²SCAN's do in TaSe₂, though a real gap may also be wider."]}, "run_times": {"this_property": ["Our DFT code, r²SCAN single point with Bader charges (16 atoms, 168 k-points, spin-polarised): 2.1 min on 16 vCPUs (Intel Xeon)."]}}